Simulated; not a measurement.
{"formula": "Sn2VF6", "space_group": "C2/m", "property": "magnetic ordering temperature, exchange couplings and magnons", "method": {"name": "r²SCAN+U+rVV10 (U = 1 eV on V) fit to collinear orders' energies, with a classical Monte Carlo", "program": "The DFT code and UppASD 6.0.2", "known_error": "On oxides and fluorides with a U it was mostly too low, and came within a quarter of the measured ordering temperature for 7 of 9 in our first test but only 1 of 11 in a second, where it gave 0.1 to 2 times the measured one, and it was far too high for a ferromagnetic iodide."}, "notes": ["These values belong to the calculated collinear order, which may well not be the real one, and another order would have others.", "The couplings are from the energies of collinear orders, with the relaxed crystal held. 16 runs were made, in cells of up to 36 atoms. The k-meshes have 20 to 48 points.", "The Curie–Weiss temperature is much rougher than an ordering temperature, and can have the wrong sign where couplings compete.", "A coupling's neighbours are the number of such pairs that an atom of its first site has, on average.", "With the same couplings, quantum spins S would have mean-field and Curie–Weiss temperatures (S + 1)/S times as large as these classical ones.", "With a U the couplings and magnons may still be too strong. Classical spins order too low, which can hide that in the temperature.", "The values leave out spin–orbit coupling.", "The remaining notes are on the crystal's structure and ground state.", "In our tests on five chlorides and bromides, the gap in r²SCAN with a U was up to 1.5 eV too narrow. We have tested no fluoride, whose gap may be several eV too narrow.", "r²SCAN+U+rVV10 can choose the wrong magnetic order, or give one to a crystal that really has none."], "caution": "Some of these results are doubtful; see the notes after them.", "values": {"neel_temperature_K": null, "mean_field_temperature_K": 28, "curie_weiss_temperature_K": 25, "model_keeps_the_order": true, "magnon_bandwidth_meV": 9.3, "fastest_magnon_speed_km_per_s": 0.49, "mean_spins_with_what_they_induce_μB": {"V": 3.0}, "chief_couplings": [{"pair": "V–V", "distance_Å": 3.45, "neighbours": 2, "spins": "parallel", "J_meV": 3.42}, {"pair": "V–V", "distance_Å": 5.09, "neighbours": 4, "spins": "opposed", "J_meV": -0.07}]}, "structure": {"cell": {"a": 9.569, "b": 3.455, "c": 8.131, "beta": 102.05}, "sites": [["Sn", "4i", 0.2104, 0, 0.6936], ["V", "2a", 0, 0, 0], ["F", "4i", 0.1334, 0, 0.2354], ["F", "4i", 0.3514, 0, 0.5163], ["F", "4i", 0.3787, 0, 0.0309]], "relaxed_in": "r²SCAN+U+rVV10 (U = 1 eV on V)", "starting_structure": "a calculated one from the Alexandria database"}, "ground_state": {"method": "r²SCAN+U+rVV10", "program": "dft", "energy_above_hull_meV_per_atom": 105, "magnetic_order": "antiferromagnetic", "kind_of_order_is_decided_in_this_method": false}, "notes_on_the_results": {"notes": ["They are fitted to E = −Σ J e·e over pairs of unit vectors, so a positive J favours parallel spins. There are 5 couplings, out to 8.1 Å, which take in those of longer bonds. Of the couplings, 3 are too small to tell from none, and taken as none. The fit misses the energies by 0.02 meV per spin, where those energies span 7.0 meV per spin.", "All of one atom's couplings add up to: V +7.11 meV. In such a sum each counts as positive where it favours this order. In the model, parallel spins lie 0.28 meV per spin above this order, with the structure held.", "In the model this order is stable against every small turn, so no spiral, canting or other order lies lower.", "In a classical Monte Carlo (UppASD) it orders at 4.8 K, against 28 K in mean field. Its couplings of over a twentieth of the strongest join the spins only into chains. The Monte Carlo's figure then rests on what little holds the order together, and on the shape of the sample that was simulated, so it isn't given as a value. Whether and where the real crystal orders would also depend on quantum fluctuations and on the anisotropy, which is left out.", "The magnons are from linear spin-wave theory without anisotropy. The long waves' speed in the slowest direction couldn't be settled.", "The remaining notes are on the crystal's structure and ground state.", "The magnetic order is undecided, since the lowest states are too close to rank with confidence.", "The gap depends on the order: in r²SCAN+U+rVV10 and on the same k-points, another state, with a net moment of 3.0 μB per formula unit, has a gap that is 0.12 eV narrower."]}, "run_times": {"this_property": ["r²SCAN+U+rVV10 single point, 2 runs (18 atoms, 36 k-points, spin-polarised): 15 to 18 s each on 4 vCPUs (Intel Xeon).", "r²SCAN+U+rVV10 single point, 14 runs (spin-polarised): from 7 s (18 atoms, 40 k-points) to 19 s (36 atoms, 36 k-points) on 16 vCPUs (AMD EPYC), summing to 2.9 min.", "UppASD, classical Heisenberg Monte Carlo temperature scan with the model's ground state and spin waves (2 spins and 6 couplings per cell, supercells of some thousands of spins): 20 s on 16 vCPUs (Intel Xeon).", "Together these used 54 vCPU-minutes."]}}